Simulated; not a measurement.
{"material": "amorphous Zr₀.₈Hf₀.₂O₂ on 4H-SiC", "family": "amorphous insulators on GaN and silicon carbide", "design": {"channel": "4H-SiC", "host": "Zr", "guest": "Hf", "share": 0.2, "nitrogen": 0}, "what": "one periodic stack of amorphous Zr₀.₈Hf₀.₂O₂ and 4H-SiC(0001), with two interfaces", "formula": "Hf6Zr24C120H24O72Si120", "method": "Quenched from the melt with the learned potential PET-MAD, and partly relaxed in r²SCAN with the channel's inner planes held. The barriers use this stack's line-up, HSE06 edges for the channel, and dielectric-dependent PBE0 edges for the vibrating glass. The channel is two mirrored halves, whose backs are capped with hydrogen and face each other across a gap.", "check_against_measurements": {"summary": "Barriers for holes were compared with 18 photoemission values from three groups, mostly of simple oxides on GaN. A change of insulator within one group's values was 0.63 eV off, against 1.03 eV for predicting no change, but among the metal oxides alone it was hardly better than predicting no change. Barriers for electrons failed the same check (1.6 eV off, no better than no change), and oxynitrides, the interface's own dipole and the other properties are unchecked.", "properties": {"barrier for holes": {"bar": "missed, with an error in a change of 0.63 eV, where 0.5 was allowed and predicting no change gives 1.03", "least_change_taken_as_resolved": "0.65 eV"}}, "failed": {"barrier for electrons": "an error in a change of 1.63 eV, against a bar of 0.50 and 1.60 for predicting no change"}}, "known_limit": "Against 12 measured cases on GaN and SiC, ten of this method's conduction edges were within about 0.8 eV, as often high as low. MgO's was about 3 eV too low, and that of an oxide of Al and Ti 1.5 eV too high. So a change in the barrier for electrons between insulators was no better than predicting none.", "caveats": ["By our own rule, a cell is partly crystallised if its cations' strongest Bragg peak is over half a perfect crystal's. Glassy ones have 0.15 to 0.4 of it, and some lie between.", "The hybrid's gaps of these glasses can miss those of real films by about 2 eV either way. Silica's is 9.9 eV against a measured 8.9 (Afanas'ev and Stesmans, 2000), and MgO's barriers on GaN are 2.3 eV for holes and 0.1 for electrons, against a measured 1.2 and 2.8 (Supardan and colleagues, 2019)."], "quench_ps": 13.8, "partly_crystallised": false, "strongest_bragg_peak_of_the_cations": 0.314, "barriers_ev": {"electrons": 0.173, "holes": 2.214}, "r2scan_gap_at_one_k_point_ev": 2.686, "largest_force_left_ev_angstrom": 0.553, "structure_from_learned_potential": {"lattice_angstrom": [[9.228, 5.328, 0.0], [-9.228, 5.328, 0.0], [0.0, 0.0, 43.541]], "sites_fractional": [["Si", 0.0005, 0.4996, 0.6303], ["Si", 0.1638, 0.8315, 0.6303], ["Si", 0.0025, 0.0034, 0.6287], ["Si", 0.1667, 0.333, 0.6292], ["Si", 0.3319, 0.6684, 0.6309], ["Si", 0.3333, 0.1673, 0.6286], ["Si", 0.4965, 0.5016, 0.6281], ["Si", 0.6696, 0.8398, 0.6313], ["Si", 0.498, 0.0001, 0.6297], ["Si", 0.6652, 0.3368, 0.6296], ["Si", 0.8325, 0.6688, 0.6286], ["Si", 0.8315, 0.1683, 0.63], ["C", 0.1656, 0.6665, 0.6154], ["C", 0.3308, 0.9982, 0.6155], ["C", 0.1673, 0.1681, 0.6144], ["C", 0.3305, 0.502, 0.6152], ["C", 0.5005, 0.8334, 0.6162], ["C", 0.4992, 0.3351, 0.6143], ["C", 0.6665, 0.6707, 0.6154], ["C", 0.8342, 0.0034, 0.6154], ["C", 0.6655, 0.1688, 0.6157], ["C", 0.8348, 0.5024, 0.6157], ["C", 0.9996, 0.8344, 0.6151], ["C", 0.9986, 0.3333, 0.6155], ["Si", 0.1665, 0.6665, 0.572], ["Si", 0.3326, 0.9992, 0.5719], ["Si", 0.1667, 0.167, 0.5713], ["Si", 0.3325, 0.5005, 0.5717], ["Si", 0.5001, 0.8329, 0.5723], ["Si", 0.4998, 0.3334, 0.5714], ["Si", 0.6667, 0.6679, 0.5718], ["Si", 0.8332, 0.0006, 0.5718], ["Si", 0.6665, 0.167, 0.5719], ["Si", 0.8339, 0.5005, 0.5718], ["Si", 0.0, 0.8333, 0.5716], ["Si", 0.9996, 0.3333, 0.5719], ["C", 0.1667, 0.5, 0.5572], ["C", 0.3333, 0.8333, 0.5572], ["C", 0.1667, 1.0, 0.5572], ["C", 0.3333, 0.3333, 0.5572], ["C", 0.5, 0.6667, 0.5572], ["C", 0.5, 0.1667, 0.5572], ["C", 0.6667, 0.5, 0.5572], ["C", 0.8333, 0.8333, 0.5572], ["C", 0.6667, 1.0, 0.5572], ["C", 0.8333, 0.3333, 0.5572], ["C", 0.0, 0.6667, 0.5572], ["C", 0.0, 0.1667, 0.5572], ["Si", 0.1667, 0.5, 0.5137], ["Si", 0.3333, 0.8333, 0.5137], ["Si", 0.1667, 1.0, 0.5137], ["Si", 0.3333, 0.3333, 0.5137], ["Si", 0.5, 0.6667, 0.5137], ["Si", 0.5, 0.1667, 0.5137], ["Si", 0.6667, 0.5, 0.5137], ["Si", 0.8333, 0.8333, 0.5137], ["Si", 0.6667, 1.0, 0.5137], ["Si", 0.8333, 0.3333, 0.5137], ["Si", 0.0, 0.6667, 0.5137], ["Si", 0.0, 0.1667, 0.5137], ["C", 0.1667, 0.6667, 0.4993], ["C", 0.3333, 0.0, 0.4993], ["C", 0.1667, 0.1667, 0.4993], ["C", 0.3333, 0.5, 0.4993], ["C", 0.5, 0.8333, 0.4993], ["C", 0.5, 0.3333, 0.4993], ["C", 0.6667, 0.6667, 0.4993], ["C", 0.8333, 0.0, 0.4993], ["C", 0.6667, 0.1667, 0.4993], ["C", 0.8333, 0.5, 0.4993], ["C", 0.0, 0.8333, 0.4993], ["C", 0.0, 0.3333, 0.4993], ["Si", 0.1667, 0.6667, 0.4559], ["Si", 0.3333, 0.0, 0.4559], ["Si", 0.1667, 0.1667, 0.4559], ["Si", 0.3333, 0.5, 0.4559], ["Si", 0.5, 0.8333, 0.4559], ["Si", 0.5, 0.3333, 0.4559], ["Si", 0.6667, 0.6667, 0.4559], ["Si", 0.8333, 0.0, 0.4559], ["Si", 0.6667, 0.1667, 0.4559], ["Si", 0.8333, 0.5, 0.4559], ["Si", 0.0, 0.8333, 0.4559], ["Si", 0.0, 0.3333, 0.4559], ["C", 1.0, 0.5, 0.4416], ["C", 0.1667, 0.8333, 0.4416], ["C", 0.0, 0.0, 0.4416], ["C", 0.1667, 0.3333, 0.4416], ["C", 0.3333, 0.6667, 0.4416], ["C", 0.3333, 0.1667, 0.4416], ["C", 0.5, 0.5, 0.4416], ["C", 0.6667, 0.8333, 0.4416], ["C", 0.5, 1.0, 0.4416], ["C", 0.6667, 0.3333, 0.4416], ["C", 0.8333, 0.6667, 0.4416], ["C", 0.8333, 0.1667, 0.4416], ["Si", 1.0, 0.5, 0.3981], ["Si", 0.1667, 0.8333, 0.3981], ["Si", 0.0, 0.0, 0.3981], ["Si", 0.1667, 0.3333, 0.3981], ["Si", 0.3333, 0.6667, 0.3981], ["Si", 0.3333, 0.1667, 0.3981], ["Si", 0.5, 0.5, 0.3981], ["Si", 0.6667, 0.8333, 0.3981], ["Si", 0.5, 1.0, 0.3981], ["Si", 0.6667, 0.3333, 0.3981], ["Si", 0.8333, 0.6667, 0.3981], ["Si", 0.8333, 0.1667, 0.3981], ["C", 0.1667, 0.6667, 0.3836], ["C", 0.3333, 0.0, 0.3836], ["C", 0.1667, 0.1667, 0.3836], ["C", 0.3333, 0.5, 0.3836], ["C", 0.5, 0.8333, 0.3836], ["C", 0.5, 0.3333, 0.3836], ["C", 0.6667, 0.6667, 0.3836], ["C", 0.8333, 0.0, 0.3836], ["C", 0.6667, 0.1667, 0.3836], ["C", 0.8333, 0.5, 0.3836], ["C", 0.0, 0.8333, 0.3836], ["C", 0.0, 0.3333, 0.3836], ["H", 0.1667, 0.6667, 0.359], ["H", 0.3333, 0.0, 0.359], ["H", 0.1667, 0.1667, 0.359], ["H", 0.3333, 0.5, 0.359], ["H", 0.5, 0.8333, 0.359], ["H", 0.5, 0.3333, 0.359], ["H", 0.6667, 0.6667, 0.359], ["H", 0.8333, 0.0, 0.359], ["H", 0.6667, 0.1667, 0.359], ["H", 0.8333, 0.5, 0.359], ["H", 0.0, 0.8333, 0.359], ["H", 0.0, 0.3333, 0.359], ["Si", 0.0037, 0.5013, 0.001], ["Si", 0.1685, 0.8358, 0.0015], ["Si", 0.0027, 0.0009, 0.9977], ["Si", 0.1666, 0.3346, 0.9993], ["Si", 0.3372, 0.6693, 0.9991], ["Si", 0.3391, 0.1674, 0.9986], ["Si", 0.5, 0.5004, 0.9999], ["Si", 0.6692, 0.8375, 0.9994], ["Si", 0.5063, 0.0037, 0.0016], ["Si", 0.6692, 0.337, 0.9997], ["Si", 0.8385, 0.6671, 0.9993], ["Si", 0.837, 0.1702, 0.0], ["C", 0.17, 0.6688, 0.0144], ["C", 0.3369, 0.0018, 0.0145], ["C", 0.1701, 0.1674, 0.0125], ["C", 0.3338, 0.5014, 0.0139], ["C", 0.5023, 0.8346, 0.0147], ["C", 0.5013, 0.3342, 0.0145], ["C", 0.6695, 0.6688, 0.0128], ["C", 0.8375, 0.003, 0.0136], ["C", 0.6713, 0.1708, 0.0146], ["C", 0.8363, 0.501, 0.0147], ["C", 0.0017, 0.836, 0.0143], ["C", 0.0016, 0.3344, 0.0149], ["Si", 0.1674, 0.6669, 0.0578], ["Si", 0.3339, 0.0006, 0.0579], ["Si", 0.1673, 0.1666, 0.0569], ["Si", 0.3332, 0.5001, 0.0574], ["Si", 0.5002, 0.8331, 0.0579], ["Si", 0.4998, 0.3332, 0.0576], ["Si", 0.6672, 0.667, 0.0571], ["Si", 0.8344, 0.0006, 0.0573], ["Si", 0.6678, 0.1677, 0.0579], ["Si", 0.8336, 0.5, 0.0578], ["Si", 0.9999, 0.834, 0.0577], ["Si", 0.9999, 0.3333, 0.058], ["C", 0.1667, 0.5, 0.0722], ["C", 0.3333, 0.8333, 0.0722], ["C", 0.1667, 1.0, 0.0722], ["C", 0.3333, 0.3333, 0.0722], ["C", 0.5, 0.6667, 0.0722], ["C", 0.5, 0.1667, 0.0722], ["C", 0.6667, 0.5, 0.0722], ["C", 0.8333, 0.8333, 0.0722], ["C", 0.6667, 1.0, 0.0722], ["C", 0.8333, 0.3333, 0.0722], ["C", 0.0, 0.6667, 0.0722], ["C", 0.0, 0.1667, 0.0722], ["Si", 0.1667, 0.5, 0.1157], ["Si", 0.3333, 0.8333, 0.1157], ["Si", 0.1667, 1.0, 0.1157], ["Si", 0.3333, 0.3333, 0.1157], ["Si", 0.5, 0.6667, 0.1157], ["Si", 0.5, 0.1667, 0.1157], ["Si", 0.6667, 0.5, 0.1157], ["Si", 0.8333, 0.8333, 0.1157], ["Si", 0.6667, 1.0, 0.1157], ["Si", 0.8333, 0.3333, 0.1157], ["Si", 0.0, 0.6667, 0.1157], ["Si", 0.0, 0.1667, 0.1157], ["C", 0.1667, 0.6667, 0.1301], ["C", 0.3333, 0.0, 0.1301], ["C", 0.1667, 0.1667, 0.1301], ["C", 0.3333, 0.5, 0.1301], ["C", 0.5, 0.8333, 0.1301], ["C", 0.5, 0.3333, 0.1301], ["C", 0.6667, 0.6667, 0.1301], ["C", 0.8333, 0.0, 0.1301], ["C", 0.6667, 0.1667, 0.1301], ["C", 0.8333, 0.5, 0.1301], ["C", 0.0, 0.8333, 0.1301], ["C", 0.0, 0.3333, 0.1301], ["Si", 0.1667, 0.6667, 0.1735], ["Si", 0.3333, 0.0, 0.1735], ["Si", 0.1667, 0.1667, 0.1735], ["Si", 0.3333, 0.5, 0.1735], ["Si", 0.5, 0.8333, 0.1735], ["Si", 0.5, 0.3333, 0.1735], ["Si", 0.6667, 0.6667, 0.1735], ["Si", 0.8333, 0.0, 0.1735], ["Si", 0.6667, 0.1667, 0.1735], ["Si", 0.8333, 0.5, 0.1735], ["Si", 0.0, 0.8333, 0.1735], ["Si", 0.0, 0.3333, 0.1735], ["C", 1.0, 0.5, 0.1878], ["C", 0.1667, 0.8333, 0.1878], ["C", 0.0, 0.0, 0.1878], ["C", 0.1667, 0.3333, 0.1878], ["C", 0.3333, 0.6667, 0.1878], ["C", 0.3333, 0.1667, 0.1878], ["C", 0.5, 0.5, 0.1878], ["C", 0.6667, 0.8333, 0.1878], ["C", 0.5, 1.0, 0.1878], ["C", 0.6667, 0.3333, 0.1878], ["C", 0.8333, 0.6667, 0.1878], ["C", 0.8333, 0.1667, 0.1878], ["Si", 1.0, 0.5, 0.2313], ["Si", 0.1667, 0.8333, 0.2313], ["Si", 0.0, 0.0, 0.2313], ["Si", 0.1667, 0.3333, 0.2313], ["Si", 0.3333, 0.6667, 0.2313], ["Si", 0.3333, 0.1667, 0.2313], ["Si", 0.5, 0.5, 0.2313], ["Si", 0.6667, 0.8333, 0.2313], ["Si", 0.5, 1.0, 0.2313], ["Si", 0.6667, 0.3333, 0.2313], ["Si", 0.8333, 0.6667, 0.2313], ["Si", 0.8333, 0.1667, 0.2313], ["C", 0.1667, 0.6667, 0.2458], ["C", 0.3333, 0.0, 0.2458], ["C", 0.1667, 0.1667, 0.2458], ["C", 0.3333, 0.5, 0.2458], ["C", 0.5, 0.8333, 0.2458], ["C", 0.5, 0.3333, 0.2458], ["C", 0.6667, 0.6667, 0.2458], ["C", 0.8333, 0.0, 0.2458], ["C", 0.6667, 0.1667, 0.2458], ["C", 0.8333, 0.5, 0.2458], ["C", 0.0, 0.8333, 0.2458], ["C", 0.0, 0.3333, 0.2458], ["H", 0.1667, 0.6667, 0.2704], ["H", 0.3333, 0.0, 0.2704], ["H", 0.1667, 0.1667, 0.2704], ["H", 0.3333, 0.5, 0.2704], ["H", 0.5, 0.8333, 0.2704], ["H", 0.5, 0.3333, 0.2704], ["H", 0.6667, 0.6667, 0.2704], ["H", 0.8333, 0.0, 0.2704], ["H", 0.6667, 0.1667, 0.2704], ["H", 0.8333, 0.5, 0.2704], ["H", 0.0, 0.8333, 0.2704], ["H", 0.0, 0.3333, 0.2704], ["Zr", 0.6308, 0.4893, 0.6932], ["O", 0.3764, 0.3196, 0.8939], ["O", 0.3307, 0.1656, 0.6657], ["O", 0.1499, 0.8109, 0.668], ["O", 0.6687, 0.8583, 0.9624], ["O", 0.9295, 0.469, 0.9079], ["O", 0.4943, 0.5046, 0.6654], ["Zr", 0.9123, 0.4774, 0.817], ["O", 0.3563, 0.1602, 0.9604], ["O", 0.009, 0.4944, 0.6688], ["O", 0.6545, 0.1821, 0.7838], ["O", 0.8799, 0.3275, 0.8481], ["Zr", 0.6369, 0.5217, 0.8223], ["O", 0.6242, 0.6316, 0.7833], ["Hf", 0.7213, 0.7005, 0.8895], ["O", 0.4286, 0.4419, 0.8317], ["Zr", 0.8173, 0.1437, 0.776], ["O", 0.6669, 0.357, 0.6667], ["O", 0.7485, 0.4743, 0.789], ["O", 0.119, 0.6195, 0.8099], ["Zr", 0.6857, 0.0047, 0.9314], ["O", 0.8605, 0.6646, 0.9625], ["O", 0.2974, 0.921, 0.7928], ["Zr", 0.7398, 0.3432, 0.8824], ["O", 0.7808, 0.9054, 0.9063], ["O", 0.9308, 0.7683, 0.9042], ["Zr", 0.5177, 0.3572, 0.9345], ["O", 0.2189, 0.0152, 0.9058], ["O", 0.8298, 0.1706, 0.6686], ["Zr", 0.3362, 0.7747, 0.8253], ["O", 0.5172, 0.0118, 0.9638], ["Zr", 0.8543, 0.8439, 0.6939], ["O", 0.8832, 0.1057, 0.8178], ["Zr", 0.5648, 0.7923, 0.7723], ["O", 0.1565, 0.7183, 0.742], ["O", 0.1991, 0.4748, 0.9058], ["Zr", 0.6386, 0.0387, 0.7013], ["O", 0.4688, 0.3532, 0.7232], ["Hf", 0.917, 0.9275, 0.8143], ["O", 0.8054, 0.1875, 0.8993], ["Zr", 0.7967, 0.6591, 0.7566], ["O", 0.395, 0.9639, 0.8507], ["O", 0.576, 0.1585, 0.7225], ["O", 0.5769, 0.266, 0.847], ["Zr", 0.9502, 0.1788, 0.8618], ["O", 0.9613, 0.8275, 0.7314], ["O", 0.563, 0.8813, 0.7332], ["O", 0.0031, 0.9965, 0.9597], ["O", 0.3449, 0.6753, 0.9615], ["O", 0.8347, 0.1594, 0.7294], ["Hf", 0.1589, 0.5251, 0.7676], ["O", 0.8368, 0.1753, 0.9613], ["O", 0.9471, 0.7688, 0.7917], ["Zr", 0.1633, 0.6649, 0.6947], ["O", 0.4469, 0.2605, 0.7862], ["O", 0.6771, 0.4906, 0.9031], ["O", 0.1456, 0.3334, 0.9624], ["O", 0.6626, 0.3437, 0.9624], ["Zr", 0.3451, 0.9643, 0.9342], ["Hf", 0.3573, 0.6819, 0.9165], ["Zr", 0.3225, 0.4555, 0.8705], ["O", 0.7885, 0.924, 0.7764], ["O", 0.34, 0.6553, 0.8595], ["O", 0.8221, 0.6728, 0.6676], ["O", 0.504, 0.9982, 0.6668], ["O", 0.5423, 0.9141, 0.806], ["O", 0.1524, 0.3085, 0.8438], ["Zr", 0.2583, 0.2618, 0.8036], ["O", 0.2602, 0.0448, 0.7335], ["Hf", 0.0095, 0.2884, 0.6984], ["Hf", 0.1432, 0.8909, 0.7625], ["O", 0.297, 0.1321, 0.8334], ["O", 0.1618, 0.3229, 0.6667], ["Zr", 0.4699, 0.0971, 0.8124], ["O", 0.5079, 0.6255, 0.8989], ["O", 0.534, 0.1869, 0.9078], ["O", 0.4918, 0.4882, 0.9625], ["O", 0.1183, 0.4751, 0.722], ["Zr", 0.0098, 0.3398, 0.9312], ["Zr", 0.2716, 0.1943, 0.7064], ["O", 0.1705, 0.8392, 0.9635], ["O", 0.4882, 0.9024, 0.9117], ["Zr", 0.9999, 0.6559, 0.932], ["O", 0.0898, 0.1832, 0.7193], ["O", 0.6845, 0.6814, 0.72], ["O", 0.7241, 0.7233, 0.8435], ["O", 0.1002, 0.0524, 0.7902], ["O", 0.6924, 0.8627, 0.6695], ["O", 0.9513, 0.3666, 0.7813], ["O", 0.2159, 0.3773, 0.7748], ["O", 0.7603, 0.4832, 0.7307], ["Zr", 0.0123, 0.9886, 0.9142], ["Zr", 0.3733, 0.143, 0.8741], ["O", 0.0432, 0.1879, 0.9051], ["O", 0.2111, 0.7537, 0.9143], ["O", 0.8054, 0.5268, 0.8491], ["O", 0.3563, 0.6635, 0.7855], ["O", 0.012, 0.5022, 0.963], ["Zr", 0.5989, 0.302, 0.7523], ["O", 0.9745, 0.9967, 0.8586], ["O", 0.3198, 0.6723, 0.6689], ["O", 0.0026, 0.9959, 0.6664]]}, "structure_after_r2scan": {"lattice_angstrom": [[9.228, 5.328, 0.0], [-9.228, 5.328, 0.0], [0.0, 0.0, 43.541]], "sites_fractional": [["Si", 0.9983, 0.5016, 0.6287], ["Si", 0.1645, 0.832, 0.6305], ["Si", 0.0005, 0.0041, 0.6294], ["Si", 0.166, 0.3342, 0.6279], ["Si", 0.3306, 0.6675, 0.6308], ["Si", 0.3325, 0.1672, 0.6277], ["Si", 0.4957, 0.5004, 0.6293], ["Si", 0.6677, 0.8401, 0.6315], ["Si", 0.4982, 0.0022, 0.6304], ["Si", 0.665, 0.3378, 0.6294], ["Si", 0.8315, 0.6712, 0.6298], ["Si", 0.8331, 0.1706, 0.6297], ["C", 0.1657, 0.6676, 0.6149], ["C", 0.3313, 0.9986, 0.6154], ["C", 0.1656, 0.1672, 0.6143], ["C", 0.3319, 0.5026, 0.6152], ["C", 0.4995, 0.8348, 0.6167], ["C", 0.4986, 0.3354, 0.6144], ["C", 0.6649, 0.6709, 0.6163], ["C", 0.8331, 0.0034, 0.6156], ["C", 0.6657, 0.1696, 0.6159], ["C", 0.8326, 0.5046, 0.6154], ["C", 0.9993, 0.8357, 0.616], ["C", 0.9982, 0.3349, 0.6147], ["Si", 0.1668, 0.6669, 0.5717], ["Si", 0.3329, 0.999, 0.5718], ["Si", 0.1661, 0.1663, 0.5713], ["Si", 0.3332, 0.5008, 0.5717], ["Si", 0.4999, 0.8332, 0.5724], ["Si", 0.4998, 0.3337, 0.5714], ["Si", 0.6664, 0.6678, 0.5721], ["Si", 0.8331, 0.0004, 0.5719], ["Si", 0.6664, 0.1671, 0.572], ["Si", 0.8333, 0.5012, 0.5717], ["Si", 0.9999, 0.8334, 0.572], ["Si", 0.9994, 0.3334, 0.5715], ["C", 0.1667, 0.5, 0.5572], ["C", 0.3333, 0.8333, 0.5572], ["C", 0.1667, 1.0, 0.5572], ["C", 0.3333, 0.3333, 0.5572], ["C", 0.5, 0.6667, 0.5572], ["C", 0.5, 0.1667, 0.5572], ["C", 0.6667, 0.5, 0.5572], ["C", 0.8333, 0.8333, 0.5572], ["C", 0.6667, 1.0, 0.5572], ["C", 0.8333, 0.3333, 0.5572], ["C", 0.0, 0.6667, 0.5572], ["C", 0.0, 0.1667, 0.5572], ["Si", 0.1667, 0.5, 0.5137], ["Si", 0.3333, 0.8333, 0.5137], ["Si", 0.1667, 1.0, 0.5137], ["Si", 0.3333, 0.3333, 0.5137], ["Si", 0.5, 0.6667, 0.5137], ["Si", 0.5, 0.1667, 0.5137], ["Si", 0.6667, 0.5, 0.5137], ["Si", 0.8333, 0.8333, 0.5137], ["Si", 0.6667, 1.0, 0.5137], ["Si", 0.8333, 0.3333, 0.5137], ["Si", 0.0, 0.6667, 0.5137], ["Si", 0.0, 0.1667, 0.5137], ["C", 0.1667, 0.6667, 0.4993], ["C", 0.3333, 0.0, 0.4993], ["C", 0.1667, 0.1667, 0.4993], ["C", 0.3333, 0.5, 0.4993], ["C", 0.5, 0.8333, 0.4993], ["C", 0.5, 0.3333, 0.4993], ["C", 0.6667, 0.6667, 0.4993], ["C", 0.8333, 0.0, 0.4993], ["C", 0.6667, 0.1667, 0.4993], ["C", 0.8333, 0.5, 0.4993], ["C", 0.0, 0.8333, 0.4993], ["C", 0.0, 0.3333, 0.4993], ["Si", 0.1667, 0.6667, 0.4559], ["Si", 0.3333, 0.0, 0.4559], ["Si", 0.1667, 0.1667, 0.4559], ["Si", 0.3333, 0.5, 0.4559], ["Si", 0.5, 0.8333, 0.4559], ["Si", 0.5, 0.3333, 0.4559], ["Si", 0.6667, 0.6667, 0.4559], ["Si", 0.8333, 0.0, 0.4559], ["Si", 0.6667, 0.1667, 0.4559], ["Si", 0.8333, 0.5, 0.4559], ["Si", 0.0, 0.8333, 0.4559], ["Si", 0.0, 0.3333, 0.4559], ["C", 1.0, 0.5, 0.4416], ["C", 0.1667, 0.8333, 0.4416], ["C", 0.0, 0.0, 0.4416], ["C", 0.1667, 0.3333, 0.4416], ["C", 0.3333, 0.6667, 0.4416], ["C", 0.3333, 0.1667, 0.4416], ["C", 0.5, 0.5, 0.4416], ["C", 0.6667, 0.8333, 0.4416], ["C", 0.5, 1.0, 0.4416], ["C", 0.6667, 0.3333, 0.4416], ["C", 0.8333, 0.6667, 0.4416], ["C", 0.8333, 0.1667, 0.4416], ["Si", 1.0, 0.5, 0.3981], ["Si", 0.1667, 0.8333, 0.3981], ["Si", 0.0, 0.0, 0.3981], ["Si", 0.1667, 0.3333, 0.3981], ["Si", 0.3333, 0.6667, 0.3981], ["Si", 0.3333, 0.1667, 0.3981], ["Si", 0.5, 0.5, 0.3981], ["Si", 0.6667, 0.8333, 0.3981], ["Si", 0.5, 1.0, 0.3981], ["Si", 0.6667, 0.3333, 0.3981], ["Si", 0.8333, 0.6667, 0.3981], ["Si", 0.8333, 0.1667, 0.3981], ["C", 0.1667, 0.6667, 0.3836], ["C", 0.3333, 0.0, 0.3836], ["C", 0.1667, 0.1667, 0.3836], ["C", 0.3333, 0.5, 0.3836], ["C", 0.5, 0.8333, 0.3836], ["C", 0.5, 0.3333, 0.3836], ["C", 0.6667, 0.6667, 0.3836], ["C", 0.8333, 0.0, 0.3836], ["C", 0.6667, 0.1667, 0.3836], ["C", 0.8333, 0.5, 0.3836], ["C", 0.0, 0.8333, 0.3836], ["C", 0.0, 0.3333, 0.3836], ["H", 0.1667, 0.6667, 0.359], ["H", 0.3333, 0.0, 0.359], ["H", 0.1667, 0.1667, 0.359], ["H", 0.3333, 0.5, 0.359], ["H", 0.5, 0.8333, 0.359], ["H", 0.5, 0.3333, 0.359], ["H", 0.6667, 0.6667, 0.359], ["H", 0.8333, 0.0, 0.359], ["H", 0.6667, 0.1667, 0.359], ["H", 0.8333, 0.5, 0.359], ["H", 0.0, 0.8333, 0.359], ["H", 0.0, 0.3333, 0.359], ["Si", 0.0013, 0.4976, 0.0007], ["Si", 0.1661, 0.8329, 0.001], ["Si", 0.9999, 0.9976, 0.9984], ["Si", 0.1634, 0.3312, 0.9989], ["Si", 0.3346, 0.6663, 1.0], ["Si", 0.336, 0.1643, 0.9988], ["Si", 0.4987, 0.4986, 0.0], ["Si", 0.6669, 0.8339, 0.9998], ["Si", 0.5028, 0.0003, 0.0012], ["Si", 0.6674, 0.334, 0.9998], ["Si", 0.8368, 0.6644, 0.9995], ["Si", 0.8338, 0.166, 0.0003], ["C", 0.1674, 0.6662, 0.0142], ["C", 0.3344, 0.9989, 0.0143], ["C", 0.1679, 0.1652, 0.0124], ["C", 0.3316, 0.4982, 0.0138], ["C", 0.5004, 0.8325, 0.0148], ["C", 0.4996, 0.332, 0.0143], ["C", 0.6682, 0.6663, 0.013], ["C", 0.8352, 0.9999, 0.0138], ["C", 0.6683, 0.1674, 0.0144], ["C", 0.8346, 0.4981, 0.0146], ["C", 0.0002, 0.8334, 0.0143], ["C", 0.9993, 0.3313, 0.0148], ["Si", 0.1668, 0.6665, 0.0578], ["Si", 0.3334, 1.0, 0.0578], ["Si", 0.1671, 0.1663, 0.0569], ["Si", 0.3327, 0.4993, 0.0574], ["Si", 0.4999, 0.8329, 0.0579], ["Si", 0.4995, 0.3327, 0.0576], ["Si", 0.6671, 0.6666, 0.0572], ["Si", 0.834, 0.0, 0.0574], ["Si", 0.6673, 0.1671, 0.0578], ["Si", 0.8333, 0.4994, 0.0577], ["Si", 0.9997, 0.8335, 0.0576], ["Si", 0.9996, 0.3328, 0.0579], ["C", 0.1667, 0.5, 0.0722], ["C", 0.3333, 0.8333, 0.0722], ["C", 0.1667, 1.0, 0.0722], ["C", 0.3333, 0.3333, 0.0722], ["C", 0.5, 0.6667, 0.0722], ["C", 0.5, 0.1667, 0.0722], ["C", 0.6667, 0.5, 0.0722], ["C", 0.8333, 0.8333, 0.0722], ["C", 0.6667, 1.0, 0.0722], ["C", 0.8333, 0.3333, 0.0722], ["C", 0.0, 0.6667, 0.0722], ["C", 0.0, 0.1667, 0.0722], ["Si", 0.1667, 0.5, 0.1157], ["Si", 0.3333, 0.8333, 0.1157], ["Si", 0.1667, 1.0, 0.1157], ["Si", 0.3333, 0.3333, 0.1157], ["Si", 0.5, 0.6667, 0.1157], ["Si", 0.5, 0.1667, 0.1157], ["Si", 0.6667, 0.5, 0.1157], ["Si", 0.8333, 0.8333, 0.1157], ["Si", 0.6667, 1.0, 0.1157], ["Si", 0.8333, 0.3333, 0.1157], ["Si", 0.0, 0.6667, 0.1157], ["Si", 0.0, 0.1667, 0.1157], ["C", 0.1667, 0.6667, 0.1301], ["C", 0.3333, 0.0, 0.1301], ["C", 0.1667, 0.1667, 0.1301], ["C", 0.3333, 0.5, 0.1301], ["C", 0.5, 0.8333, 0.1301], ["C", 0.5, 0.3333, 0.1301], ["C", 0.6667, 0.6667, 0.1301], ["C", 0.8333, 0.0, 0.1301], ["C", 0.6667, 0.1667, 0.1301], ["C", 0.8333, 0.5, 0.1301], ["C", 0.0, 0.8333, 0.1301], ["C", 0.0, 0.3333, 0.1301], ["Si", 0.1667, 0.6667, 0.1735], ["Si", 0.3333, 0.0, 0.1735], ["Si", 0.1667, 0.1667, 0.1735], ["Si", 0.3333, 0.5, 0.1735], ["Si", 0.5, 0.8333, 0.1735], ["Si", 0.5, 0.3333, 0.1735], ["Si", 0.6667, 0.6667, 0.1735], ["Si", 0.8333, 0.0, 0.1735], ["Si", 0.6667, 0.1667, 0.1735], ["Si", 0.8333, 0.5, 0.1735], ["Si", 0.0, 0.8333, 0.1735], ["Si", 0.0, 0.3333, 0.1735], ["C", 1.0, 0.5, 0.1878], ["C", 0.1667, 0.8333, 0.1878], ["C", 0.0, 0.0, 0.1878], ["C", 0.1667, 0.3333, 0.1878], ["C", 0.3333, 0.6667, 0.1878], ["C", 0.3333, 0.1667, 0.1878], ["C", 0.5, 0.5, 0.1878], ["C", 0.6667, 0.8333, 0.1878], ["C", 0.5, 1.0, 0.1878], ["C", 0.6667, 0.3333, 0.1878], ["C", 0.8333, 0.6667, 0.1878], ["C", 0.8333, 0.1667, 0.1878], ["Si", 1.0, 0.5, 0.2313], ["Si", 0.1667, 0.8333, 0.2313], ["Si", 0.0, 0.0, 0.2313], ["Si", 0.1667, 0.3333, 0.2313], ["Si", 0.3333, 0.6667, 0.2313], ["Si", 0.3333, 0.1667, 0.2313], ["Si", 0.5, 0.5, 0.2313], ["Si", 0.6667, 0.8333, 0.2313], ["Si", 0.5, 1.0, 0.2313], ["Si", 0.6667, 0.3333, 0.2313], ["Si", 0.8333, 0.6667, 0.2313], ["Si", 0.8333, 0.1667, 0.2313], ["C", 0.1667, 0.6667, 0.2458], ["C", 0.3333, 0.0, 0.2458], ["C", 0.1667, 0.1667, 0.2458], ["C", 0.3333, 0.5, 0.2458], ["C", 0.5, 0.8333, 0.2458], ["C", 0.5, 0.3333, 0.2458], ["C", 0.6667, 0.6667, 0.2458], ["C", 0.8333, 0.0, 0.2458], ["C", 0.6667, 0.1667, 0.2458], ["C", 0.8333, 0.5, 0.2458], ["C", 0.0, 0.8333, 0.2458], ["C", 0.0, 0.3333, 0.2458], ["H", 0.1667, 0.6667, 0.2704], ["H", 0.3333, 0.0, 0.2704], ["H", 0.1667, 0.1667, 0.2704], ["H", 0.3333, 0.5, 0.2704], ["H", 0.5, 0.8333, 0.2704], ["H", 0.5, 0.3333, 0.2704], ["H", 0.6667, 0.6667, 0.2704], ["H", 0.8333, 0.0, 0.2704], ["H", 0.6667, 0.1667, 0.2704], ["H", 0.8333, 0.5, 0.2704], ["H", 0.0, 0.8333, 0.2704], ["H", 0.0, 0.3333, 0.2704], ["Zr", 0.6415, 0.4911, 0.6938], ["O", 0.3591, 0.3162, 0.8974], ["O", 0.3316, 0.1611, 0.6647], ["O", 0.1556, 0.8122, 0.6682], ["O", 0.665, 0.8492, 0.9626], ["O", 0.9154, 0.4534, 0.9081], ["O", 0.4973, 0.4998, 0.6669], ["Zr", 0.9028, 0.431, 0.8152], ["O", 0.3517, 0.1569, 0.9606], ["O", 0.9991, 0.5019, 0.6664], ["O", 0.6294, 0.1384, 0.7862], ["O", 0.8503, 0.278, 0.8471], ["Zr", 0.6244, 0.4789, 0.8241], ["O", 0.6096, 0.5848, 0.7832], ["Hf", 0.7028, 0.6821, 0.8905], ["O", 0.4126, 0.4066, 0.8344], ["Zr", 0.7822, 0.09, 0.7686], ["O", 0.6669, 0.3569, 0.6666], ["O", 0.7492, 0.4503, 0.7894], ["O", 0.1065, 0.5747, 0.8053], ["Zr", 0.6761, 0.9934, 0.9322], ["O", 0.856, 0.6585, 0.9626], ["O", 0.2984, 0.8936, 0.7911], ["Zr", 0.7325, 0.3242, 0.8824], ["O", 0.7722, 0.8962, 0.9054], ["O", 0.9176, 0.7545, 0.9046], ["Zr", 0.5121, 0.3497, 0.9361], ["O", 0.2083, 0.0061, 0.9046], ["O", 0.8351, 0.1711, 0.6683], ["Zr", 0.3411, 0.7504, 0.8189], ["O", 0.5096, 0.0045, 0.9632], ["Zr", 0.8516, 0.8548, 0.6974], ["O", 0.8765, 0.0819, 0.8106], ["Zr", 0.5558, 0.7412, 0.7673], ["O", 0.1347, 0.689, 0.7403], ["O", 0.1851, 0.4649, 0.9058], ["Zr", 0.6508, 0.0264, 0.6992], ["O", 0.4939, 0.3263, 0.7227], ["Hf", 0.9305, 0.9199, 0.8097], ["O", 0.7913, 0.1718, 0.9008], ["Zr", 0.7987, 0.6573, 0.7588], ["O", 0.411, 0.9335, 0.8452], ["O", 0.6821, 0.188, 0.7274], ["O", 0.5583, 0.2562, 0.8477], ["Zr", 0.9303, 0.1428, 0.8597], ["O", 0.966, 0.8237, 0.7307], ["O", 0.5905, 0.9099, 0.7399], ["O", 0.9968, 0.9903, 0.9602], ["O", 0.3395, 0.6695, 0.9624], ["O", 0.8562, 0.0731, 0.7234], ["Hf", 0.1348, 0.4922, 0.7642], ["O", 0.8314, 0.1658, 0.9616], ["O", 0.9575, 0.7533, 0.7915], ["Zr", 0.1515, 0.6501, 0.6929], ["O", 0.4478, 0.2541, 0.7864], ["O", 0.6624, 0.4732, 0.9018], ["O", 0.139, 0.3256, 0.9618], ["O", 0.6605, 0.3376, 0.9622], ["Zr", 0.3388, 0.9572, 0.9326], ["Hf", 0.3455, 0.6688, 0.918], ["Zr", 0.3002, 0.4416, 0.8696], ["O", 0.7867, 0.869, 0.7736], ["O", 0.3121, 0.6217, 0.8543], ["O", 0.8211, 0.6813, 0.669], ["O", 0.5072, 0.006, 0.6681], ["O", 0.5488, 0.8295, 0.8061], ["O", 0.1348, 0.2781, 0.8436], ["Zr", 0.2563, 0.2476, 0.8033], ["O", 0.2909, 0.0118, 0.7327], ["Hf", 0.0224, 0.255, 0.6985], ["Hf", 0.1468, 0.868, 0.7604], ["O", 0.2773, 0.0979, 0.8338], ["O", 0.1607, 0.3278, 0.6649], ["Zr", 0.4501, 0.0798, 0.8137], ["O", 0.4898, 0.6161, 0.8978], ["O", 0.5111, 0.1687, 0.9071], ["O", 0.4929, 0.4886, 0.9624], ["O", 0.0933, 0.4449, 0.7188], ["Zr", 0.9989, 0.3251, 0.9307], ["Zr", 0.2996, 0.1676, 0.7079], ["O", 0.1662, 0.8352, 0.9629], ["O", 0.4781, 0.888, 0.9121], ["Zr", 0.9914, 0.6448, 0.932], ["O", 0.1469, 0.2009, 0.721], ["O", 0.6775, 0.6827, 0.7224], ["O", 0.6999, 0.6704, 0.846], ["O", 0.1116, 0.0394, 0.786], ["O", 0.684, 0.8624, 0.6704], ["O", 0.9171, 0.3207, 0.7753], ["O", 0.2031, 0.3587, 0.7768], ["O", 0.7689, 0.4911, 0.7316], ["Zr", 0.9985, 0.9721, 0.9155], ["Zr", 0.3585, 0.1566, 0.8754], ["O", 0.0291, 0.1697, 0.9027], ["O", 0.2021, 0.7426, 0.9141], ["O", 0.8046, 0.4897, 0.8477], ["O", 0.3421, 0.6467, 0.7732], ["O", 0.0068, 0.4945, 0.9626], ["Zr", 0.6248, 0.2987, 0.7547], ["O", 0.9556, 0.968, 0.8551], ["O", 0.3175, 0.6667, 0.6688], ["O", 0.9951, 0.0004, 0.6677]]}, "definitions": "The barrier for holes is the channel's valence edge less the insulator's, and that for electrons is the insulator's conduction edge less the channel's. By our own rule, the glass's valence edge passes over one filled level for every 20 anions, which in oxides usually puts it 0.2 to 0.7 eV under the highest, and with nitrogen can put it further. Its conduction edge passes over up to as many empty levels that are spread over fewer than ten atoms.", "run_times": ["r²SCAN and HSE06 on the channel's crystal (8 atoms): 8 s on 16 vCPUs (Intel Xeon).", "melt, quench and vibrations of the glass with PET-MAD, 6 runs (105 atoms): 776 to 2,480 s each on 4 vCPUs (AMD EPYC, Intel Xeon).", "r²SCAN relaxation of the glass in the DFT code, 6 runs (105 atoms): 126 to 591 s each on 16 vCPUs (AMD EPYC, Intel Xeon).", "levels of the glass in the DFT code, once with HSE06 and twice with dielectric-dependent PBE0, 6 runs (105 atoms): 230 to 538 s each on 16 vCPUs (AMD EPYC, Intel Xeon).", "melt and quench of the insulator on the channel with PET-MAD, 10 runs (270 atoms): 775 to 1,828 s each on 16 vCPUs (AMD EPYC, Intel Xeon).", "r²SCAN relaxation of the stack in the DFT code, 10 runs (366 atoms): 192 to 492 s each on 16 vCPUs (AMD EPYC, Intel Xeon)."]}